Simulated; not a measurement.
{"formula": "CsCuZn2Cl6", "space_group": "C2/c", "property": "Bader charges", "method": {"name": "r²SCAN+rVV10, with Bader's analysis of the density", "program": "our DFT code", "known_error": "In our tests on over 100 crystals, our DFT code's and VASP's mean charges of an element differed by 0.01 e in the median, and by about 0.3 e at most, in perchlorates, where our DFT code's match a calculation with all the electrons."}, "notes": ["Sites are numbered by element in the order of the structure's list, and are given only where an element's atoms differ by 0.05 e or more.", "A Bader charge is not an oxidation state: in a salt it's usually smaller, and in an alloy it also counts how the atoms share the space.", "Our own script averages the atoms' charges, and gives any maximum of the density on a bond between two like atoms of a non-metal or metalloid to those atoms.", "The remaining notes are on the crystal's structure and ground state.", "r²SCAN binds monovalent Cu in halides too weakly against divalent Cu and the metal, by 0.3 to 0.5 eV for each Cu atom in our tests against measurement. So it makes the real CuCl, CuBr and CuI unstable, and halides with less Cu too stable.", "r²SCAN+rVV10 puts Cu's and Ag's filled d levels too high, so such a compound's gap is typically 1 to 2 eV too narrow, and can close."], "structure": {"cell": {"a": 12.716, "b": 15.262, "c": 6.036, "beta": 96.26}, "sites": [["Cs", "4e", 0, 0.1189, 0.25], ["Cu", "4e", 0, 0.6577, 0.25], ["Zn", "8f", 0.1896, 0.4269, 0.1969], ["Cl", "8f", 0.1109, 0.3068, 0.036], ["Cl", "8f", 0.1371, 0.0831, 0.7769], ["Cl", "8f", 0.1287, 0.4408, 0.5459]], "relaxed_in": "r²SCAN+rVV10", "starting_structure": "a calculated one from the Alexandria database"}, "values": {"mean_charges_e": {"Cs": 0.89, "Cu": 0.64, "Zn": 1.17, "Cl": -0.64}, "charges_of_unlike_sites_e": {"Cl1": -0.62, "Cl2": -0.68, "Cl3": -0.63}, "mean_basin_volumes_Å3": {"Cs": 37.9, "Cu": 17.3, "Zn": 12.6, "Cl": 31.5}}, "ground_state": {"method": "r²SCAN+rVV10", "program": "our DFT code", "energy_above_hull_meV_per_atom": 57, "magnetic_order": "none"}, "notes_on_the_results": {"notes": ["The basins leave out 7% of the cell, where the density is under 0.001 electrons per bohr³."]}, "run_times": {"this_property": ["Our DFT code, r²SCAN+rVV10 single point with Bader charges (20 atoms, 72 k-points): 22 s on 16 vCPUs (Intel Xeon)."]}}